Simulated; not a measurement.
{"material": "amorphous Si₀.₇Sr₀.₃O₁.₇ on 4H-SiC", "family": "amorphous insulators on GaN and silicon carbide", "design": {"channel": "4H-SiC", "host": "Si", "guest": "Sr", "share": 0.3, "nitrogen": 0}, "what": "one periodic stack of amorphous Si₀.₇Sr₀.₃O₁.₇ and 4H-SiC(0001), with two interfaces", "formula": "Sr12C120H24O80Si148", "method": "Quenched from the melt with the learned potential PET-MAD, and partly relaxed in r²SCAN with the channel's inner planes held. The barriers use this stack's line-up, HSE06 edges for the channel, and dielectric-dependent PBE0 edges for the vibrating glass. The channel is two mirrored halves, whose backs are capped with hydrogen and face each other across a gap.", "check_against_measurements": {"summary": "Barriers for holes were compared with 18 photoemission values from three groups, mostly of simple oxides on GaN. A change of insulator within one group's values was 0.63 eV off, against 1.03 eV for predicting no change, but among the metal oxides alone it was hardly better than predicting no change. Barriers for electrons failed the same check (1.6 eV off, no better than no change), and oxynitrides, the interface's own dipole and the other properties are unchecked.", "properties": {"barrier for holes": {"bar": "missed, with an error in a change of 0.63 eV, where 0.5 was allowed and predicting no change gives 1.03", "least_change_taken_as_resolved": "0.65 eV"}}, "failed": {"barrier for electrons": "an error in a change of 1.63 eV, against a bar of 0.50 and 1.60 for predicting no change"}}, "known_limit": "Against 12 measured cases on GaN and SiC, ten of this method's conduction edges were within about 0.8 eV, as often high as low. MgO's was about 3 eV too low, and that of an oxide of Al and Ti 1.5 eV too high. So a change in the barrier for electrons between insulators was no better than predicting none.", "caveats": ["By our own rule, a cell is partly crystallised if its cations' strongest Bragg peak is over half a perfect crystal's. Glassy ones have 0.15 to 0.4 of it, and some lie between.", "The hybrid's gaps of these glasses can miss those of real films by about 2 eV either way. Silica's is 9.9 eV against a measured 8.9 (Afanas'ev and Stesmans, 2000), and MgO's barriers on GaN are 2.3 eV for holes and 0.1 for electrons, against a measured 1.2 and 2.8 (Supardan and colleagues, 2019)."], "against_photoemission": "This very pair wasn't compared. In the check's SiO₂ on 4H-SiC, the insulator's conduction edge over the channel's valence edge is 0.13 eV above one group's measured value, and the barrier for holes is 0.88 eV above one group's measured value. This design may miss by another amount.", "quench_ps": 13.8, "partly_crystallised": false, "strongest_bragg_peak_of_the_cations": 0.279, "barriers_ev": {"electrons": 1.628, "holes": 3.159}, "r2scan_gap_at_one_k_point_ev": 1.898, "largest_force_left_ev_angstrom": 0.057, "structure_from_learned_potential": {"lattice_angstrom": [[9.228, 5.328, 0.0], [-9.228, 5.328, 0.0], [0.0, 0.0, 48.203]], "sites_fractional": [["Si", 0.0021, 0.5107, 0.5683], ["Si", 0.1748, 0.8437, 0.5698], ["Si", 0.0019, 0.0056, 0.5684], ["Si", 0.1653, 0.336, 0.5676], ["Si", 0.3358, 0.67, 0.5693], ["Si", 0.3295, 0.1736, 0.5694], ["Si", 0.5034, 0.5052, 0.5681], ["Si", 0.6681, 0.8345, 0.5682], ["Si", 0.5036, 0.0075, 0.5681], ["Si", 0.6667, 0.3349, 0.5674], ["Si", 0.8333, 0.6697, 0.5674], ["Si", 0.8322, 0.1718, 0.5679], ["C", 0.1715, 0.6744, 0.5559], ["C", 0.337, 0.0092, 0.556], ["C", 0.1656, 0.17, 0.5542], ["C", 0.3344, 0.5029, 0.556], ["C", 0.5016, 0.8376, 0.5563], ["C", 0.4992, 0.3362, 0.5561], ["C", 0.6677, 0.67, 0.5539], ["C", 0.834, 0.0037, 0.5562], ["C", 0.6677, 0.1702, 0.5538], ["C", 0.8329, 0.5031, 0.5551], ["C", 0.0032, 0.8375, 0.5566], ["C", 0.0001, 0.34, 0.556], ["Si", 0.1678, 0.6684, 0.5166], ["Si", 0.3339, 0.0019, 0.5166], ["Si", 0.1666, 0.167, 0.5158], ["Si", 0.3336, 0.5005, 0.5165], ["Si", 0.5001, 0.8339, 0.5166], ["Si", 0.4994, 0.3334, 0.5165], ["Si", 0.6667, 0.6671, 0.5157], ["Si", 0.8333, 0.0005, 0.5165], ["Si", 0.6667, 0.167, 0.5156], ["Si", 0.8331, 0.5003, 0.5161], ["Si", 0.0009, 0.8342, 0.5167], ["Si", 0.9998, 0.3345, 0.5164], ["C", 0.1667, 0.5, 0.5033], ["C", 0.3333, 0.8333, 0.5033], ["C", 0.1667, 1.0, 0.5033], ["C", 0.3333, 0.3333, 0.5033], ["C", 0.5, 0.6667, 0.5033], ["C", 0.5, 0.1667, 0.5033], ["C", 0.6667, 0.5, 0.5033], ["C", 0.8333, 0.8333, 0.5033], ["C", 0.6667, 1.0, 0.5033], ["C", 0.8333, 0.3333, 0.5033], ["C", 0.0, 0.6667, 0.5033], ["C", 0.0, 0.1667, 0.5033], ["Si", 0.1667, 0.5, 0.464], ["Si", 0.3333, 0.8333, 0.464], ["Si", 0.1667, 1.0, 0.464], ["Si", 0.3333, 0.3333, 0.464], ["Si", 0.5, 0.6667, 0.464], ["Si", 0.5, 0.1667, 0.464], ["Si", 0.6667, 0.5, 0.464], ["Si", 0.8333, 0.8333, 0.464], ["Si", 0.6667, 1.0, 0.464], ["Si", 0.8333, 0.3333, 0.464], ["Si", 0.0, 0.6667, 0.464], ["Si", 0.0, 0.1667, 0.464], ["C", 0.1667, 0.6667, 0.451], ["C", 0.3333, 0.0, 0.451], ["C", 0.1667, 0.1667, 0.451], ["C", 0.3333, 0.5, 0.451], ["C", 0.5, 0.8333, 0.451], ["C", 0.5, 0.3333, 0.451], ["C", 0.6667, 0.6667, 0.451], ["C", 0.8333, 0.0, 0.451], ["C", 0.6667, 0.1667, 0.451], ["C", 0.8333, 0.5, 0.451], ["C", 0.0, 0.8333, 0.451], ["C", 0.0, 0.3333, 0.451], ["Si", 0.1667, 0.6667, 0.4118], ["Si", 0.3333, 0.0, 0.4118], ["Si", 0.1667, 0.1667, 0.4118], ["Si", 0.3333, 0.5, 0.4118], ["Si", 0.5, 0.8333, 0.4118], ["Si", 0.5, 0.3333, 0.4118], ["Si", 0.6667, 0.6667, 0.4118], ["Si", 0.8333, 0.0, 0.4118], ["Si", 0.6667, 0.1667, 0.4118], ["Si", 0.8333, 0.5, 0.4118], ["Si", 0.0, 0.8333, 0.4118], ["Si", 0.0, 0.3333, 0.4118], ["C", 1.0, 0.5, 0.3989], ["C", 0.1667, 0.8333, 0.3989], ["C", 0.0, 0.0, 0.3989], ["C", 0.1667, 0.3333, 0.3989], ["C", 0.3333, 0.6667, 0.3989], ["C", 0.3333, 0.1667, 0.3989], ["C", 0.5, 0.5, 0.3989], ["C", 0.6667, 0.8333, 0.3989], ["C", 0.5, 1.0, 0.3989], ["C", 0.6667, 0.3333, 0.3989], ["C", 0.8333, 0.6667, 0.3989], ["C", 0.8333, 0.1667, 0.3989], ["Si", 1.0, 0.5, 0.3596], ["Si", 0.1667, 0.8333, 0.3596], ["Si", 0.0, 0.0, 0.3596], ["Si", 0.1667, 0.3333, 0.3596], ["Si", 0.3333, 0.6667, 0.3596], ["Si", 0.3333, 0.1667, 0.3596], ["Si", 0.5, 0.5, 0.3596], ["Si", 0.6667, 0.8333, 0.3596], ["Si", 0.5, 1.0, 0.3596], ["Si", 0.6667, 0.3333, 0.3596], ["Si", 0.8333, 0.6667, 0.3596], ["Si", 0.8333, 0.1667, 0.3596], ["C", 0.1667, 0.6667, 0.3465], ["C", 0.3333, 0.0, 0.3465], ["C", 0.1667, 0.1667, 0.3465], ["C", 0.3333, 0.5, 0.3465], ["C", 0.5, 0.8333, 0.3465], ["C", 0.5, 0.3333, 0.3465], ["C", 0.6667, 0.6667, 0.3465], ["C", 0.8333, 0.0, 0.3465], ["C", 0.6667, 0.1667, 0.3465], ["C", 0.8333, 0.5, 0.3465], ["C", 0.0, 0.8333, 0.3465], ["C", 0.0, 0.3333, 0.3465], ["H", 0.1667, 0.6667, 0.3243], ["H", 0.3333, 0.0, 0.3243], ["H", 0.1667, 0.1667, 0.3243], ["H", 0.3333, 0.5, 0.3243], ["H", 0.5, 0.8333, 0.3243], ["H", 0.5, 0.3333, 0.3243], ["H", 0.6667, 0.6667, 0.3243], ["H", 0.8333, 0.0, 0.3243], ["H", 0.6667, 0.1667, 0.3243], ["H", 0.8333, 0.5, 0.3243], ["H", 0.0, 0.8333, 0.3243], ["H", 0.0, 0.3333, 0.3243], ["Si", 0.0004, 0.5033, 0.0022], ["Si", 0.1663, 0.8332, 0.0009], ["Si", 0.0014, 0.0021, 0.0002], ["Si", 0.1689, 0.3366, 0.9962], ["Si", 0.3347, 0.6691, 0.9962], ["Si", 0.337, 0.1686, 0.0013], ["Si", 0.4983, 0.5003, 0.9965], ["Si", 0.671, 0.8377, 0.0008], ["Si", 0.5012, 0.0018, 0.0001], ["Si", 0.6662, 0.3338, 0.0005], ["Si", 0.8348, 0.6682, 0.9995], ["Si", 0.8356, 0.1676, 0.0003], ["C", 0.1699, 0.6689, 0.0133], ["C", 0.3337, 0.9992, 0.0134], ["C", 0.1684, 0.1689, 0.0118], ["C", 0.3335, 0.5023, 0.0111], ["C", 0.5017, 0.8351, 0.0118], ["C", 0.5016, 0.3367, 0.0133], ["C", 0.6675, 0.6677, 0.0116], ["C", 0.8363, 0.0028, 0.0141], ["C", 0.6686, 0.1675, 0.0131], ["C", 0.8312, 0.5009, 0.0135], ["C", 0.0001, 0.8351, 0.0132], ["C", 0.0014, 0.3347, 0.0122], ["Si", 0.1682, 0.667, 0.0522], ["Si", 0.3333, 0.9995, 0.0525], ["Si", 0.1671, 0.1677, 0.0517], ["Si", 0.3331, 0.5004, 0.0507], ["Si", 0.4997, 0.8331, 0.0517], ["Si", 0.5002, 0.3347, 0.0521], ["Si", 0.6663, 0.6662, 0.0515], ["Si", 0.8338, 0.0004, 0.0527], ["Si", 0.6671, 0.1667, 0.0523], ["Si", 0.8323, 0.5001, 0.0525], ["Si", 0.9998, 0.8337, 0.0523], ["Si", 0.0009, 0.3336, 0.0518], ["C", 0.1667, 0.5, 0.0652], ["C", 0.3333, 0.8333, 0.0652], ["C", 0.1667, 1.0, 0.0652], ["C", 0.3333, 0.3333, 0.0652], ["C", 0.5, 0.6667, 0.0652], ["C", 0.5, 0.1667, 0.0652], ["C", 0.6667, 0.5, 0.0652], ["C", 0.8333, 0.8333, 0.0652], ["C", 0.6667, 1.0, 0.0652], ["C", 0.8333, 0.3333, 0.0652], ["C", 0.0, 0.6667, 0.0652], ["C", 0.0, 0.1667, 0.0652], ["Si", 0.1667, 0.5, 0.1045], ["Si", 0.3333, 0.8333, 0.1045], ["Si", 0.1667, 1.0, 0.1045], ["Si", 0.3333, 0.3333, 0.1045], ["Si", 0.5, 0.6667, 0.1045], ["Si", 0.5, 0.1667, 0.1045], ["Si", 0.6667, 0.5, 0.1045], ["Si", 0.8333, 0.8333, 0.1045], ["Si", 0.6667, 1.0, 0.1045], ["Si", 0.8333, 0.3333, 0.1045], ["Si", 0.0, 0.6667, 0.1045], ["Si", 0.0, 0.1667, 0.1045], ["C", 0.1667, 0.6667, 0.1176], ["C", 0.3333, 0.0, 0.1176], ["C", 0.1667, 0.1667, 0.1176], ["C", 0.3333, 0.5, 0.1176], ["C", 0.5, 0.8333, 0.1176], ["C", 0.5, 0.3333, 0.1176], ["C", 0.6667, 0.6667, 0.1176], ["C", 0.8333, 0.0, 0.1176], ["C", 0.6667, 0.1667, 0.1176], ["C", 0.8333, 0.5, 0.1176], ["C", 0.0, 0.8333, 0.1176], ["C", 0.0, 0.3333, 0.1176], ["Si", 0.1667, 0.6667, 0.1567], ["Si", 0.3333, 0.0, 0.1567], ["Si", 0.1667, 0.1667, 0.1567], ["Si", 0.3333, 0.5, 0.1567], ["Si", 0.5, 0.8333, 0.1567], ["Si", 0.5, 0.3333, 0.1567], ["Si", 0.6667, 0.6667, 0.1567], ["Si", 0.8333, 0.0, 0.1567], ["Si", 0.6667, 0.1667, 0.1567], ["Si", 0.8333, 0.5, 0.1567], ["Si", 0.0, 0.8333, 0.1567], ["Si", 0.0, 0.3333, 0.1567], ["C", 1.0, 0.5, 0.1697], ["C", 0.1667, 0.8333, 0.1697], ["C", 0.0, 0.0, 0.1697], ["C", 0.1667, 0.3333, 0.1697], ["C", 0.3333, 0.6667, 0.1697], ["C", 0.3333, 0.1667, 0.1697], ["C", 0.5, 0.5, 0.1697], ["C", 0.6667, 0.8333, 0.1697], ["C", 0.5, 1.0, 0.1697], ["C", 0.6667, 0.3333, 0.1697], ["C", 0.8333, 0.6667, 0.1697], ["C", 0.8333, 0.1667, 0.1697], ["Si", 1.0, 0.5, 0.2089], ["Si", 0.1667, 0.8333, 0.2089], ["Si", 0.0, 0.0, 0.2089], ["Si", 0.1667, 0.3333, 0.2089], ["Si", 0.3333, 0.6667, 0.2089], ["Si", 0.3333, 0.1667, 0.2089], ["Si", 0.5, 0.5, 0.2089], ["Si", 0.6667, 0.8333, 0.2089], ["Si", 0.5, 1.0, 0.2089], ["Si", 0.6667, 0.3333, 0.2089], ["Si", 0.8333, 0.6667, 0.2089], ["Si", 0.8333, 0.1667, 0.2089], ["C", 0.1667, 0.6667, 0.222], ["C", 0.3333, 0.0, 0.222], ["C", 0.1667, 0.1667, 0.222], ["C", 0.3333, 0.5, 0.222], ["C", 0.5, 0.8333, 0.222], ["C", 0.5, 0.3333, 0.222], ["C", 0.6667, 0.6667, 0.222], ["C", 0.8333, 0.0, 0.222], ["C", 0.6667, 0.1667, 0.222], ["C", 0.8333, 0.5, 0.222], ["C", 0.0, 0.8333, 0.222], ["C", 0.0, 0.3333, 0.222], ["H", 0.1667, 0.6667, 0.2442], ["H", 0.3333, 0.0, 0.2442], ["H", 0.1667, 0.1667, 0.2442], ["H", 0.3333, 0.5, 0.2442], ["H", 0.5, 0.8333, 0.2442], ["H", 0.5, 0.3333, 0.2442], ["H", 0.6667, 0.6667, 0.2442], ["H", 0.8333, 0.0, 0.2442], ["H", 0.6667, 0.1667, 0.2442], ["H", 0.8333, 0.5, 0.2442], ["H", 0.0, 0.8333, 0.2442], ["H", 0.0, 0.3333, 0.2442], ["O", 0.4858, 0.5036, 0.8957], ["Si", 0.1524, 0.1762, 0.6157], ["Si", 0.3509, 0.5125, 0.8822], ["Sr", 0.6033, 0.4696, 0.8534], ["Si", 0.2223, 0.8791, 0.6371], ["O", 0.5254, 0.03, 0.6021], ["O", 0.3102, 0.36, 0.796], ["O", 0.9944, 0.5226, 0.9687], ["O", 0.7556, 0.0278, 0.867], ["O", 0.8451, 0.5489, 0.7259], ["O", 0.143, 0.6395, 0.7561], ["Si", 0.8281, 0.3149, 0.6628], ["O", 0.9059, 0.6273, 0.7783], ["O", 0.9713, 0.8975, 0.8584], ["Sr", 0.3591, 0.2438, 0.6772], ["Si", 0.3873, 0.2574, 0.7945], ["Si", 0.9801, 0.3301, 0.8067], ["O", 0.0627, 0.7364, 0.6446], ["O", 0.8391, 0.1491, 0.9657], ["Sr", 0.3393, 0.8061, 0.848], ["O", 0.4946, 0.07, 0.7459], ["O", 0.6966, 0.8625, 0.9665], ["O", 0.678, 0.6637, 0.6473], ["O", 0.1848, 0.1047, 0.8862], ["O", 0.8303, 0.2194, 0.8236], ["Si", 0.7556, 0.9744, 0.6987], ["O", 0.3427, 0.8287, 0.6439], ["O", 0.3413, 0.6868, 0.9629], ["O", 0.3672, 0.6693, 0.8843], ["O", 0.228, 0.9999, 0.8378], ["O", 0.3442, 0.6662, 0.6029], ["Sr", 0.2259, 0.4658, 0.7492], ["O", 0.2622, 0.0209, 0.6534], ["Si", 0.6637, 0.0992, 0.7451], ["O", 0.3666, 0.4671, 0.8489], ["O", 0.0184, 0.0284, 0.6024], ["O", 0.7021, 0.6511, 0.7514], ["O", 0.2004, 0.3914, 0.8959], ["O", 0.1354, 0.1897, 0.6489], ["O", 0.6711, 0.8101, 0.6021], ["Si", 0.5067, 0.172, 0.9531], ["O", 0.6511, 0.3113, 0.9663], ["Sr", 0.2156, 0.8603, 0.7265], ["Si", 0.8741, 0.8561, 0.8303], ["Si", 0.8659, 0.6718, 0.749], ["O", 0.4739, 0.6767, 0.7442], ["O", 0.4719, 0.1655, 0.9215], ["O", 0.2551, 0.0841, 0.7874], ["O", 0.9816, 0.0012, 0.9657], ["Sr", 0.0301, 0.4086, 0.9291], ["O", 0.1089, 0.35, 0.829], ["O", 0.17, 0.7956, 0.8003], ["Sr", 0.5322, 0.6972, 0.9313], ["Sr", 0.5719, 0.7756, 0.7929], ["O", 0.7604, 0.2785, 0.7467], ["O", 0.3255, 0.6077, 0.8077], ["O", 0.8381, 0.2256, 0.9025], ["Si", 0.022, 0.5763, 0.6341], ["O", 0.8319, 0.9804, 0.82], ["O", 0.1558, 0.3175, 0.6014], ["O", 0.664, 0.3141, 0.6012], ["O", 0.1744, 0.3174, 0.6968], ["Si", 0.0033, 0.668, 0.9534], ["Sr", 0.3163, 0.8614, 0.9236], ["Si", 0.1644, 0.9435, 0.8076], ["Si", 0.7297, 0.0552, 0.9009], ["O", 0.1555, 0.5521, 0.6434], ["O", 0.2017, 0.8707, 0.6028], ["O", 0.0129, 0.2788, 0.7777], ["O", 0.8263, 0.9927, 0.92], ["O", 0.1608, 0.3304, 0.963], ["O", 0.575, 0.6205, 0.6982], ["O", 0.1949, 0.8539, 0.8805], ["Si", 0.4542, 0.1979, 0.7378], ["O", 0.8687, 0.4639, 0.6474], ["O", 0.4621, 0.2979, 0.7636], ["O", 0.9885, 0.8308, 0.74], ["O", 0.5281, 0.5239, 0.602], ["O", 0.3593, 0.1665, 0.9677], ["O", 0.0366, 0.651, 0.9226], ["Si", 0.6737, 0.6667, 0.6141], ["O", 0.7036, 0.0109, 0.7658], ["O", 0.3029, 0.1849, 0.6033], ["O", 0.146, 0.8166, 0.9667], ["O", 0.7318, 0.703, 0.8282], ["Si", 0.6154, 0.6977, 0.7294], ["O", 0.8126, 0.3394, 0.6946], ["Si", 0.0506, 0.2225, 0.6753], ["O", 0.5707, 0.9554, 0.8247], ["Si", 0.2807, 0.4527, 0.8202], ["O", 0.427, 0.6366, 0.6544], ["O", 0.8595, 0.6705, 0.9654], ["O", 0.5785, 0.3151, 0.7159], ["Si", 0.8411, 0.0058, 0.9534], ["O", 0.4988, 0.5003, 0.9634], ["Si", 0.1473, 0.9627, 0.8693], ["Sr", 0.0251, 0.1855, 0.8721], ["O", 0.5666, 0.9479, 0.9085], ["O", 0.9238, 0.0718, 0.69], ["O", 0.0039, 0.5397, 0.6012], ["Si", 0.321, 0.6719, 0.6362], ["O", 0.6833, 0.0617, 0.7123], ["O", 0.4991, 0.0229, 0.9659], ["O", 0.9939, 0.8969, 0.8043], ["O", 0.493, 0.291, 0.8193], ["Si", 0.6671, 0.1737, 0.6144], ["Si", 0.0607, 0.6356, 0.7844], ["Si", 0.5838, 0.7008, 0.6689], ["O", 0.6579, 0.8745, 0.673], ["Si", 0.7525, 0.377, 0.7217], ["O", 0.0098, 0.4964, 0.8046], ["Si", 0.7343, 0.0486, 0.8341], ["Sr", 0.3182, 0.2848, 0.9274], ["O", 0.3065, 0.1179, 0.721], ["Sr", 0.9463, 0.0308, 0.7645], ["O", 0.6797, 0.189, 0.6478], ["O", 0.8152, 0.6672, 0.6013], ["O", 0.9553, 0.2784, 0.6588], ["O", 0.8103, 0.1735, 0.6017], ["O", 0.748, 0.8634, 0.7225]]}, "structure_after_r2scan": {"lattice_angstrom": [[9.228, 5.328, 0.0], [-9.228, 5.328, 0.0], [0.0, 0.0, 48.203]], "sites_fractional": [["Si", 0.0004, 0.5051, 0.5684], ["Si", 0.1726, 0.8383, 0.57], ["Si", 0.0007, 0.0018, 0.5684], ["Si", 0.165, 0.3322, 0.568], ["Si", 0.334, 0.6649, 0.5693], ["Si", 0.3289, 0.169, 0.5695], ["Si", 0.5025, 0.5015, 0.5679], ["Si", 0.6673, 0.8308, 0.5686], ["Si", 0.5017, 0.0024, 0.5681], ["Si", 0.6655, 0.3309, 0.5679], ["Si", 0.8331, 0.6663, 0.5675], ["Si", 0.8314, 0.1678, 0.568], ["C", 0.1696, 0.6699, 0.5562], ["C", 0.3352, 0.0044, 0.5563], ["C", 0.1652, 0.1669, 0.5544], ["C", 0.3334, 0.4992, 0.556], ["C", 0.5003, 0.8332, 0.5567], ["C", 0.4986, 0.3327, 0.5563], ["C", 0.6675, 0.6672, 0.5541], ["C", 0.8329, 0.0002, 0.5563], ["C", 0.6666, 0.1667, 0.554], ["C", 0.832, 0.4994, 0.5554], ["C", 0.0025, 0.8343, 0.5567], ["C", 0.9997, 0.336, 0.5563], ["Si", 0.1675, 0.6676, 0.5167], ["Si", 0.3336, 0.0011, 0.5167], ["Si", 0.1666, 0.1665, 0.5159], ["Si", 0.3333, 0.4997, 0.5165], ["Si", 0.5, 0.8332, 0.5167], ["Si", 0.4993, 0.3327, 0.5165], ["Si", 0.6667, 0.6667, 0.5157], ["Si", 0.833, 0.9998, 0.5165], ["Si", 0.6665, 0.1666, 0.5157], ["Si", 0.8328, 0.4996, 0.5162], ["Si", 0.0008, 0.8336, 0.5167], ["Si", 0.9998, 0.3338, 0.5165], ["C", 0.1667, 0.5, 0.5033], ["C", 0.3333, 0.8333, 0.5033], ["C", 0.1667, 1.0, 0.5033], ["C", 0.3333, 0.3333, 0.5033], ["C", 0.5, 0.6667, 0.5033], ["C", 0.5, 0.1667, 0.5033], ["C", 0.6667, 0.5, 0.5033], ["C", 0.8333, 0.8333, 0.5033], ["C", 0.6667, 1.0, 0.5033], ["C", 0.8333, 0.3333, 0.5033], ["C", 0.0, 0.6667, 0.5033], ["C", 0.0, 0.1667, 0.5033], ["Si", 0.1667, 0.5, 0.464], ["Si", 0.3333, 0.8333, 0.464], ["Si", 0.1667, 1.0, 0.464], ["Si", 0.3333, 0.3333, 0.464], ["Si", 0.5, 0.6667, 0.464], ["Si", 0.5, 0.1667, 0.464], ["Si", 0.6667, 0.5, 0.464], ["Si", 0.8333, 0.8333, 0.464], ["Si", 0.6667, 1.0, 0.464], ["Si", 0.8333, 0.3333, 0.464], ["Si", 0.0, 0.6667, 0.464], ["Si", 0.0, 0.1667, 0.464], ["C", 0.1667, 0.6667, 0.451], ["C", 0.3333, 0.0, 0.451], ["C", 0.1667, 0.1667, 0.451], ["C", 0.3333, 0.5, 0.451], ["C", 0.5, 0.8333, 0.451], ["C", 0.5, 0.3333, 0.451], ["C", 0.6667, 0.6667, 0.451], ["C", 0.8333, 0.0, 0.451], ["C", 0.6667, 0.1667, 0.451], ["C", 0.8333, 0.5, 0.451], ["C", 0.0, 0.8333, 0.451], ["C", 0.0, 0.3333, 0.451], ["Si", 0.1667, 0.6667, 0.4118], ["Si", 0.3333, 0.0, 0.4118], ["Si", 0.1667, 0.1667, 0.4118], ["Si", 0.3333, 0.5, 0.4118], ["Si", 0.5, 0.8333, 0.4118], ["Si", 0.5, 0.3333, 0.4118], ["Si", 0.6667, 0.6667, 0.4118], ["Si", 0.8333, 0.0, 0.4118], ["Si", 0.6667, 0.1667, 0.4118], ["Si", 0.8333, 0.5, 0.4118], ["Si", 0.0, 0.8333, 0.4118], ["Si", 0.0, 0.3333, 0.4118], ["C", 1.0, 0.5, 0.3989], ["C", 0.1667, 0.8333, 0.3989], ["C", 0.0, 0.0, 0.3989], ["C", 0.1667, 0.3333, 0.3989], ["C", 0.3333, 0.6667, 0.3989], ["C", 0.3333, 0.1667, 0.3989], ["C", 0.5, 0.5, 0.3989], ["C", 0.6667, 0.8333, 0.3989], ["C", 0.5, 1.0, 0.3989], ["C", 0.6667, 0.3333, 0.3989], ["C", 0.8333, 0.6667, 0.3989], ["C", 0.8333, 0.1667, 0.3989], ["Si", 1.0, 0.5, 0.3596], ["Si", 0.1667, 0.8333, 0.3596], ["Si", 0.0, 0.0, 0.3596], ["Si", 0.1667, 0.3333, 0.3596], ["Si", 0.3333, 0.6667, 0.3596], ["Si", 0.3333, 0.1667, 0.3596], ["Si", 0.5, 0.5, 0.3596], ["Si", 0.6667, 0.8333, 0.3596], ["Si", 0.5, 1.0, 0.3596], ["Si", 0.6667, 0.3333, 0.3596], ["Si", 0.8333, 0.6667, 0.3596], ["Si", 0.8333, 0.1667, 0.3596], ["C", 0.1667, 0.6667, 0.3465], ["C", 0.3333, 0.0, 0.3465], ["C", 0.1667, 0.1667, 0.3465], ["C", 0.3333, 0.5, 0.3465], ["C", 0.5, 0.8333, 0.3465], ["C", 0.5, 0.3333, 0.3465], ["C", 0.6667, 0.6667, 0.3465], ["C", 0.8333, 0.0, 0.3465], ["C", 0.6667, 0.1667, 0.3465], ["C", 0.8333, 0.5, 0.3465], ["C", 0.0, 0.8333, 0.3465], ["C", 0.0, 0.3333, 0.3465], ["H", 0.1667, 0.6667, 0.3243], ["H", 0.3333, 0.0, 0.3243], ["H", 0.1667, 0.1667, 0.3243], ["H", 0.3333, 0.5, 0.3243], ["H", 0.5, 0.8333, 0.3243], ["H", 0.5, 0.3333, 0.3243], ["H", 0.6667, 0.6667, 0.3243], ["H", 0.8333, 0.0, 0.3243], ["H", 0.6667, 0.1667, 0.3243], ["H", 0.8333, 0.5, 0.3243], ["H", 0.0, 0.8333, 0.3243], ["H", 0.0, 0.3333, 0.3243], ["Si", 0.9991, 0.5007, 0.0025], ["Si", 0.1638, 0.83, 0.001], ["Si", 0.9999, 0.0001, 0.0004], ["Si", 0.1672, 0.3347, 0.9966], ["Si", 0.3336, 0.6671, 0.9967], ["Si", 0.3358, 0.1663, 0.0017], ["Si", 0.4963, 0.4972, 0.9971], ["Si", 0.6691, 0.835, 0.0008], ["Si", 0.4998, 0.9999, 0.0005], ["Si", 0.6647, 0.3315, 0.0007], ["Si", 0.833, 0.6656, 1.0], ["Si", 0.8336, 0.1653, 0.0007], ["C", 0.1685, 0.6667, 0.0134], ["C", 0.3314, 0.9964, 0.0134], ["C", 0.1674, 0.1671, 0.0118], ["C", 0.3321, 0.5003, 0.0114], ["C", 0.5007, 0.8334, 0.0119], ["C", 0.5004, 0.3345, 0.0135], ["C", 0.6658, 0.6656, 0.0116], ["C", 0.8345, 0.0004, 0.0141], ["C", 0.6675, 0.1658, 0.0133], ["C", 0.8301, 0.4986, 0.0136], ["C", 0.9988, 0.8335, 0.0132], ["C", 0.9998, 0.3326, 0.0123], ["Si", 0.168, 0.6667, 0.0522], ["Si", 0.3326, 0.9987, 0.0524], ["Si", 0.167, 0.1673, 0.0516], ["Si", 0.3327, 0.4999, 0.0508], ["Si", 0.4997, 0.8328, 0.0517], ["Si", 0.5001, 0.3343, 0.0521], ["Si", 0.6661, 0.6659, 0.0515], ["Si", 0.8335, 0.0, 0.0527], ["Si", 0.667, 0.1664, 0.0523], ["Si", 0.8319, 0.4995, 0.0525], ["Si", 0.9996, 0.8335, 0.0523], ["Si", 0.0005, 0.3332, 0.0518], ["C", 0.1667, 0.5, 0.0652], ["C", 0.3333, 0.8333, 0.0652], ["C", 0.1667, 1.0, 0.0652], ["C", 0.3333, 0.3333, 0.0652], ["C", 0.5, 0.6667, 0.0652], ["C", 0.5, 0.1667, 0.0652], ["C", 0.6667, 0.5, 0.0652], ["C", 0.8333, 0.8333, 0.0652], ["C", 0.6667, 1.0, 0.0652], ["C", 0.8333, 0.3333, 0.0652], ["C", 0.0, 0.6667, 0.0652], ["C", 0.0, 0.1667, 0.0652], ["Si", 0.1667, 0.5, 0.1045], ["Si", 0.3333, 0.8333, 0.1045], ["Si", 0.1667, 1.0, 0.1045], ["Si", 0.3333, 0.3333, 0.1045], ["Si", 0.5, 0.6667, 0.1045], ["Si", 0.5, 0.1667, 0.1045], ["Si", 0.6667, 0.5, 0.1045], ["Si", 0.8333, 0.8333, 0.1045], ["Si", 0.6667, 1.0, 0.1045], ["Si", 0.8333, 0.3333, 0.1045], ["Si", 0.0, 0.6667, 0.1045], ["Si", 0.0, 0.1667, 0.1045], ["C", 0.1667, 0.6667, 0.1176], ["C", 0.3333, 0.0, 0.1176], ["C", 0.1667, 0.1667, 0.1176], ["C", 0.3333, 0.5, 0.1176], ["C", 0.5, 0.8333, 0.1176], ["C", 0.5, 0.3333, 0.1176], ["C", 0.6667, 0.6667, 0.1176], ["C", 0.8333, 0.0, 0.1176], ["C", 0.6667, 0.1667, 0.1176], ["C", 0.8333, 0.5, 0.1176], ["C", 0.0, 0.8333, 0.1176], ["C", 0.0, 0.3333, 0.1176], ["Si", 0.1667, 0.6667, 0.1567], ["Si", 0.3333, 0.0, 0.1567], ["Si", 0.1667, 0.1667, 0.1567], ["Si", 0.3333, 0.5, 0.1567], ["Si", 0.5, 0.8333, 0.1567], ["Si", 0.5, 0.3333, 0.1567], ["Si", 0.6667, 0.6667, 0.1567], ["Si", 0.8333, 0.0, 0.1567], ["Si", 0.6667, 0.1667, 0.1567], ["Si", 0.8333, 0.5, 0.1567], ["Si", 0.0, 0.8333, 0.1567], ["Si", 0.0, 0.3333, 0.1567], ["C", 1.0, 0.5, 0.1697], ["C", 0.1667, 0.8333, 0.1697], ["C", 0.0, 0.0, 0.1697], ["C", 0.1667, 0.3333, 0.1697], ["C", 0.3333, 0.6667, 0.1697], ["C", 0.3333, 0.1667, 0.1697], ["C", 0.5, 0.5, 0.1697], ["C", 0.6667, 0.8333, 0.1697], ["C", 0.5, 1.0, 0.1697], ["C", 0.6667, 0.3333, 0.1697], ["C", 0.8333, 0.6667, 0.1697], ["C", 0.8333, 0.1667, 0.1697], ["Si", 1.0, 0.5, 0.2089], ["Si", 0.1667, 0.8333, 0.2089], ["Si", 0.0, 0.0, 0.2089], ["Si", 0.1667, 0.3333, 0.2089], ["Si", 0.3333, 0.6667, 0.2089], ["Si", 0.3333, 0.1667, 0.2089], ["Si", 0.5, 0.5, 0.2089], ["Si", 0.6667, 0.8333, 0.2089], ["Si", 0.5, 1.0, 0.2089], ["Si", 0.6667, 0.3333, 0.2089], ["Si", 0.8333, 0.6667, 0.2089], ["Si", 0.8333, 0.1667, 0.2089], ["C", 0.1667, 0.6667, 0.222], ["C", 0.3333, 0.0, 0.222], ["C", 0.1667, 0.1667, 0.222], ["C", 0.3333, 0.5, 0.222], ["C", 0.5, 0.8333, 0.222], ["C", 0.5, 0.3333, 0.222], ["C", 0.6667, 0.6667, 0.222], ["C", 0.8333, 0.0, 0.222], ["C", 0.6667, 0.1667, 0.222], ["C", 0.8333, 0.5, 0.222], ["C", 0.0, 0.8333, 0.222], ["C", 0.0, 0.3333, 0.222], ["H", 0.1667, 0.6667, 0.2442], ["H", 0.3333, 0.0, 0.2442], ["H", 0.1667, 0.1667, 0.2442], ["H", 0.3333, 0.5, 0.2442], ["H", 0.5, 0.8333, 0.2442], ["H", 0.5, 0.3333, 0.2442], ["H", 0.6667, 0.6667, 0.2442], ["H", 0.8333, 0.0, 0.2442], ["H", 0.6667, 0.1667, 0.2442], ["H", 0.8333, 0.5, 0.2442], ["H", 0.0, 0.8333, 0.2442], ["H", 0.0, 0.3333, 0.2442], ["O", 0.4683, 0.4761, 0.8967], ["Si", 0.1521, 0.1685, 0.6156], ["Si", 0.337, 0.4864, 0.8819], ["Sr", 0.5826, 0.4215, 0.8566], ["Si", 0.2143, 0.858, 0.6373], ["O", 0.5219, 0.0215, 0.6023], ["O", 0.3014, 0.3237, 0.7961], ["O", 0.9925, 0.5178, 0.9688], ["O", 0.7439, 0.0059, 0.8674], ["O", 0.8203, 0.5112, 0.7264], ["O", 0.1213, 0.6004, 0.7547], ["Si", 0.8206, 0.2902, 0.6635], ["O", 0.8841, 0.584, 0.7786], ["O", 0.9593, 0.8657, 0.8598], ["Sr", 0.3477, 0.2106, 0.6797], ["Si", 0.3692, 0.2129, 0.7957], ["Si", 0.9678, 0.2921, 0.8056], ["O", 0.0565, 0.7143, 0.6454], ["O", 0.8352, 0.1447, 0.9659], ["Sr", 0.3245, 0.7797, 0.8482], ["O", 0.4854, 0.0262, 0.7459], ["O", 0.6939, 0.8577, 0.9662], ["O", 0.675, 0.65, 0.6472], ["O", 0.1777, 0.0824, 0.8848], ["O", 0.8179, 0.1827, 0.8224], ["Si", 0.7514, 0.9441, 0.6987], ["O", 0.3344, 0.8074, 0.6448], ["O", 0.3415, 0.6845, 0.9634], ["O", 0.3584, 0.6452, 0.8832], ["O", 0.2089, 0.9529, 0.8375], ["O", 0.3383, 0.6537, 0.603], ["Sr", 0.2142, 0.433, 0.7491], ["O", 0.2502, 0.9939, 0.6553], ["Si", 0.6573, 0.0648, 0.7457], ["O", 0.3507, 0.4326, 0.8491], ["O", 0.0161, 0.0226, 0.6025], ["O", 0.6844, 0.619, 0.7523], ["O", 0.1839, 0.3695, 0.8959], ["O", 0.1353, 0.1751, 0.6491], ["O", 0.6708, 0.8053, 0.6026], ["Si", 0.5057, 0.169, 0.9532], ["O", 0.6492, 0.3086, 0.9665], ["Sr", 0.1839, 0.8118, 0.7221], ["Si", 0.8566, 0.8165, 0.8323], ["Si", 0.8454, 0.6332, 0.7497], ["O", 0.4611, 0.6468, 0.7437], ["O", 0.4686, 0.1582, 0.9216], ["O", 0.2281, 0.0441, 0.7882], ["O", 0.9793, 0.9989, 0.9659], ["Sr", 0.0144, 0.3934, 0.9291], ["O", 0.0958, 0.3119, 0.8281], ["O", 0.1501, 0.7539, 0.7996], ["Sr", 0.5242, 0.6802, 0.9317], ["Sr", 0.5588, 0.7386, 0.7933], ["O", 0.7458, 0.2446, 0.7478], ["O", 0.3107, 0.5683, 0.8064], ["O", 0.819, 0.214, 0.9011], ["Si", 0.0162, 0.5549, 0.6344], ["O", 0.8171, 0.9418, 0.8217], ["O", 0.1571, 0.3118, 0.602], ["O", 0.6609, 0.3066, 0.6019], ["O", 0.1614, 0.2804, 0.6988], ["Si", 0.9968, 0.6604, 0.9535], ["Sr", 0.3157, 0.8554, 0.9256], ["Si", 0.1417, 0.8993, 0.8074], ["Si", 0.721, 0.0422, 0.9009], ["O", 0.1496, 0.5308, 0.644], ["O", 0.1961, 0.8571, 0.6034], ["O", 0.0029, 0.2412, 0.7768], ["O", 0.8305, 0.995, 0.9199], ["O", 0.1566, 0.327, 0.9633], ["O", 0.5633, 0.5905, 0.6977], ["O", 0.1913, 0.8339, 0.8824], ["Si", 0.4383, 0.1492, 0.739], ["O", 0.8667, 0.442, 0.6487], ["O", 0.45, 0.2466, 0.7655], ["O", 0.9717, 0.7916, 0.7415], ["O", 0.5272, 0.5191, 0.6018], ["O", 0.3587, 0.1628, 0.968], ["O", 0.0215, 0.6375, 0.9225], ["Si", 0.673, 0.6607, 0.6139], ["O", 0.6975, 0.9771, 0.7667], ["O", 0.3017, 0.1753, 0.6037], ["O", 0.1407, 0.8092, 0.9666], ["O", 0.7134, 0.6636, 0.8317], ["Si", 0.6029, 0.6672, 0.7291], ["O", 0.7981, 0.3103, 0.6952], ["Si", 0.0429, 0.1923, 0.6757], ["O", 0.5577, 0.9195, 0.8249], ["Si", 0.2685, 0.4157, 0.8198], ["O", 0.4173, 0.6128, 0.6543], ["O", 0.8555, 0.6653, 0.9658], ["O", 0.5584, 0.2717, 0.717], ["Si", 0.8382, 0.002, 0.9535], ["O", 0.4944, 0.4937, 0.964], ["Si", 0.1372, 0.9348, 0.8696], ["Sr", 0.0138, 0.1596, 0.8722], ["O", 0.562, 0.9298, 0.9102], ["O", 0.9182, 0.0345, 0.6885], ["O", 0.9991, 0.5245, 0.6016], ["Si", 0.3142, 0.6521, 0.6361], ["O", 0.6905, 0.0384, 0.7133], ["O", 0.4982, 0.021, 0.9663], ["O", 0.9707, 0.8499, 0.8056], ["O", 0.4658, 0.2403, 0.8218], ["Si", 0.6641, 0.1648, 0.6142], ["Si", 0.0417, 0.5956, 0.7834], ["Si", 0.5738, 0.6753, 0.6687], ["O", 0.6425, 0.8472, 0.6741], ["Si", 0.7333, 0.339, 0.7225], ["O", 0.9958, 0.4574, 0.8037], ["Si", 0.7212, 0.0144, 0.8342], ["Sr", 0.302, 0.2674, 0.9285], ["O", 0.2889, 0.0707, 0.7227], ["Sr", 0.9381, 0.9933, 0.7649], ["O", 0.6728, 0.1705, 0.6478], ["O", 0.8155, 0.6625, 0.6015], ["O", 0.9468, 0.2516, 0.661], ["O", 0.809, 0.1676, 0.602], ["O", 0.7401, 0.8303, 0.7223]]}, "definitions": "The barrier for holes is the channel's valence edge less the insulator's, and that for electrons is the insulator's conduction edge less the channel's. By our own rule, the glass's valence edge passes over one filled level for every 20 anions, which in oxides usually puts it 0.2 to 0.7 eV under the highest, and with nitrogen can put it further. Its conduction edge passes over up to as many empty levels that are spread over fewer than ten atoms.", "run_times": ["r²SCAN and HSE06 on the channel's crystal (8 atoms): 8 s on 16 vCPUs (Intel Xeon).", "melt, quench and vibrations of the glass with PET-MAD, 6 runs (108 atoms): 1,005 to 2,732 s each on 4 vCPUs (AMD EPYC, Intel Xeon).", "r²SCAN relaxation of the glass in the DFT code, 6 runs (108 atoms): 101 to 425 s each on 16 vCPUs (AMD EPYC, Intel Xeon).", "levels of the glass in the DFT code, once with HSE06 and twice with dielectric-dependent PBE0, 6 runs (108 atoms): 180 to 678 s each on 16 vCPUs (AMD EPYC, Intel Xeon).", "melt and quench of the insulator on the channel with PET-MAD, 10 runs (288 atoms): 872 to 1,787 s each on 16 vCPUs (AMD EPYC, Intel Xeon).", "r²SCAN relaxation of the stack in the DFT code, 10 runs (384 atoms): 221 to 599 s each on 16 vCPUs (AMD EPYC, Intel Xeon)."]}